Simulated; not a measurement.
{"property": "core-level binding energies and their shifts (XPS)", "surface": "bare CoSi₂(111), ending in a Si–Co–Si trilayer", "species": "BCl3 (boron trichloride), after a reaction on the surface. It is split into BCl2 (bonded to the surface's Co and Si) and Cl (bonded to the surface's Co and Si). Within the adsorbate 1 B–Cl bond opened.", "structure_from": "r²SCAN+rVV10 in our DFT code relaxed it, after a search with a learned potential. That search was for the whole adsorbate and met this product on the way, so other products may lie lower, and the barrier to it wasn't calculated. In that functional it lies at -1.33 eV from the clean slab and the free adsorbate.", "series": ["Core levels of the products of the adsorption of chlorinating gases on bare CoSi₂(111), ending in a Si–Co–Si trilayer, changing the gas", "Core levels of the products of the adsorption of compounds of B on bare CoSi₂(111), ending in a Si–Co–Si trilayer, changing the ligands", "Core levels of the products of the adsorption of the compounds MCl3 on bare CoSi₂(111), ending in a Si–Co–Si trilayer, changing the central atom M", "Core levels of the products of the adsorption of BCl3 on bare silicides and aluminides, changing the compound"], "slab": "The slab was cut from the bulk crystal, with 3 Si–Co–Si trilayers. The lowest is held at the bulk's places. Here its cell has 54 Si, 27 Co, B and 3 Cl in all, on 1.10 nm², which makes 0.91 of the added species per nm².", "definition": "A binding energy is the energy that takes one electron out of that atom's core shell, with the other electrons relaxed and the nuclei held, as in the main line of an X-ray photoelectron spectrum (XPS). It counts from the Fermi level. For a shift from a gas, the clean face's work function is added. A shift is this line less the other, so that a positive one is a higher binding energy. Its initial-state part is the change in the depth of the shell's Kohn–Sham level without a hole, and its final-state part is the rest, which is negative where the hole is better screened. Satellites, multiplets and vibrations are left out.", "method": "Plane-wave PAW DFT in VASP 6.6.1, in r²SCAN, RPBE and PBEsol, all on that one structure, with a cutoff of 450 eV, real-space projectors, Gaussian smearing of 0.15 eV, a shifted 3×3 mesh, and the Coulomb kernel cut off across the vacuum. The PAW files are Si_GW, Co, B and Cl_GW. Each energy is the difference of two self-consistent total energies, with and without the hole (ΔSCF). The hole is spherical and has no spin, and the rest of the core is frozen. The runs have no spin. The electron goes to the Fermi level. Our own classical correction, for a charge and its mirror image with the calculated dipole, takes out the repulsion of the hole's periodic images. Charges are Bader's, from critic2, and count the hole's own. They're only a rough guide to a shift, since a hole makes its atom's basin swell, and the border between two atoms of one element moves easily. So a species' gain of Bader electrons overstates what the hole draws from the slab, most of all where its atom is bonded to the surface. A bond here is a distance within about 0.4 Å of the sum of two covalent radii.", "scale": "The calculation gives only differences, so each functional is made to match one measured line of each element, which no shift depends on: B 1s at 199.98 eV in BCl3 gas (as given by Beach, 1985); Cl 2p3/2 at 207.39 eV in HCl gas (as given by Beach, 1985); Co 2p3/2 at 778.06 eV from the Fermi level in CoTe₂ (as given by Shelke et al., 2025); Si 2p3/2 at 107.1 eV in SiH4 gas (our estimate from the 107.3 eV that Ozaki et al., 2016 give for Si 2p, which we take for the doublet's centre).", "known_errors": "Our lab check was on faces of metals, clean and with atoms or small molecules. r²SCAN missed 19 measured shifts of the substrate's own top atoms by 0.07 eV on average, or 20% of their mean size (RPBE by 0.06 eV and PBEsol by 0.06 eV), and by 0.1 at most, and had the right sign in 15 of the 15 of 0.2 eV or more. It missed 34 binding energies by 0.20 eV on average, or 0.05% (RPBE by 0.26 eV and PBEsol by 0.27 eV), and by 0.7 at most. In a change of those from one species or surface to another it missed by 0.29 eV, or 23% of the changes' mean size. That met our own marks. It had no case like this one, with such a species on this sort of substrate, so these values' errors may be larger. The scale of Co is set in a metallic crystal, and carries over to other materials less well. On such scales r²SCAN's binding energies of gases were off from measurements by -0.1 to +0.1 eV for Sn, -1.2 to -0.3 eV for Ti, -1.1 to -0.3 eV for Cr, +0.3 to +0.4 eV for Fe and +0.2 to +0.9 eV for Co (at most 0.3%), and no other element was tested. A distance between such a line and another element's has that error too, and shifts between like compounds should be surer. On the molecules by which we chose the PAW files, r²SCAN's shifts differed on average from those of all-electron PySCF, whose whole core relaxes, by 0.10 eV for B (3%; 5 molecules; 0.12 eV in the final-state part alone), 0.09 eV for Cl (3%; 7 molecules; 0.03 eV in the final-state part alone), 0.04 eV for Co (5%; 2 molecules; 0.17 eV in the final-state part alone) and 0.18 eV for Si (7%; 6 molecules; 0.11 eV in the final-state part alone). In tests on Al, Cu or Ru, a line moved by 0.02 eV on average and 0.07 at most with the holes twice as far apart, at the same coverage (6 holes, in PBEsol); by 0.01 eV on average and 0.02 at most with a finer k-mesh (6 holes, in PBEsol); by 0.04 eV on average and 0.14 at most with a cutoff of 600 eV and exact projectors (6 holes, in r²SCAN). At the top of a tall species the holes' distance moved one by 0.11 eV. No thicker slab of a metal was tested. No shift of a surface species from a free molecule was checked against measurements, and such a one also has the error of the face's vacuum level. The lines are for this coverage, and include the field of the species in the other cells. In three PBEsol tests outside metals, a quarter of the coverage moved a line by 0.14 to 0.37 eV, or 14 to 27% of the species' change to the vacuum level. A line also depends on its structure: bonds 0.02 Å shorter moved one molecule's Hf 4f by 0.22 eV.", "substrate": {"about": "Its own lines are of a hole in a supercell of 81 atoms of the bulk crystal, at the slab's calculated lattice. The scales' crystals have lattices of their own, so even a pure metal's line can differ a little from the one that sets its scale.", "binding_energy_eV": {"Co 2p3/2": {"r²SCAN": 778.54, "RPBE": 778.61, "PBEsol": 778.59}, "Si 2p3/2": {"r²SCAN": 99.39, "RPBE": 99.5, "PBEsol": 99.58}}, "clean_face's_work_function_eV": {"r²SCAN": 5.29, "RPBE": 5.06, "PBEsol": 5.2}, "work_function_with_the_species_in_r²SCAN_eV": 5.11}, "lines": [{"line": "B 1s", "atom": "B1", "which_is": "B in BCl2, bonded to 2 Cl, and to Co of the surface", "atoms_like_it_with_itself": 1, "bond_lengths_ang": {"Cl": [1.78, 1.9], "surface Co": [1.94]}, "height_over_the_clean_face's_outermost_heavy_atom_ang": 1.4, "binding_energy_eV": {"r²SCAN": 190.56, "RPBE": 190.84, "PBEsol": 190.84}, "shifts": [{"from": "free BCl3's B bonded to 3 Cl", "eV": {"r²SCAN": -4.13, "RPBE": -4.09, "PBEsol": -3.94}, "initial-state_part_in_r²SCAN_eV": -0.55, "final-state_part_in_r²SCAN_eV": -3.58}], "in_r²SCAN": {"bader_charge_without_and_with_the_hole_e": [1.04, -0.1], "species'_gain_of_bader_electrons_with_the_hole": 1.27, "correction_for_the_hole's_images_already_included_eV": 0.0}}, {"line": "Cl 2p3/2", "atom": "Cl2", "which_is": "Cl, bonded to Si and Co of the surface", "atoms_like_it_with_itself": 1, "bond_lengths_ang": {"surface Si": [2.18], "surface Co": [2.37]}, "height_over_the_clean_face's_outermost_heavy_atom_ang": 1.7, "binding_energy_eV": {"r²SCAN": 198.77, "RPBE": 198.79, "PBEsol": 198.85}, "shifts": [{"from": "free BCl3's Cl bonded to B", "eV": {"r²SCAN": -2.82, "RPBE": -2.93, "PBEsol": -2.81}, "initial-state_part_in_r²SCAN_eV": 0.49, "final-state_part_in_r²SCAN_eV": -3.31}], "in_r²SCAN": {"bader_charge_without_and_with_the_hole_e": [-0.66, -0.09], "species'_gain_of_bader_electrons_with_the_hole": 0.49, "correction_for_the_hole's_images_already_included_eV": -0.01}}, {"line": "Cl 2p3/2", "atom": "Cl3", "which_is": "Cl in BCl2, bonded to B, and to Si of the surface", "atoms_like_it_with_itself": 1, "bond_lengths_ang": {"B": [1.9], "surface Si": [2.43]}, "height_over_the_clean_face's_outermost_heavy_atom_ang": 2.3, "binding_energy_eV": {"r²SCAN": 199.22, "RPBE": 199.24, "PBEsol": 199.28}, "shifts": [{"from": "free BCl3's Cl bonded to B", "eV": {"r²SCAN": -2.37, "RPBE": -2.48, "PBEsol": -2.39}, "initial-state_part_in_r²SCAN_eV": 0.82, "final-state_part_in_r²SCAN_eV": -3.19}], "in_r²SCAN": {"bader_charge_without_and_with_the_hole_e": [-0.68, -0.07], "species'_gain_of_bader_electrons_with_the_hole": 0.61, "correction_for_the_hole's_images_already_included_eV": -0.02}}, {"line": "Cl 2p3/2", "atom": "Cl4", "which_is": "Cl in BCl2, bonded to B", "atoms_like_it_with_itself": 1, "bond_lengths_ang": {"B": [1.78]}, "height_over_the_clean_face's_outermost_heavy_atom_ang": 2.7, "binding_energy_eV": {"r²SCAN": 198.99, "RPBE": 199.02, "PBEsol": 199.07}, "shifts": [{"from": "free BCl3's Cl bonded to B", "eV": {"r²SCAN": -2.6, "RPBE": -2.7, "PBEsol": -2.6}, "initial-state_part_in_r²SCAN_eV": 0.05, "final-state_part_in_r²SCAN_eV": -2.65}], "in_r²SCAN": {"bader_charge_without_and_with_the_hole_e": [-0.71, -0.06], "species'_gain_of_bader_electrons_with_the_hole": 0.67, "correction_for_the_hole's_images_already_included_eV": -0.05}}, {"line": "Co 2p3/2", "atom": "Co5", "which_is": "surface Co bonded to 7 Si, and to B of the species", "atoms_like_it_with_itself": 1, "bond_lengths_ang": {"Si": "2.21 to 2.41", "species B": [1.94]}, "height_over_the_clean_face's_outermost_heavy_atom_ang": -0.5, "binding_energy_eV": {"r²SCAN": 778.85, "RPBE": 778.87, "PBEsol": 778.85}, "shifts": [{"from": "the substrate's own line", "eV": {"r²SCAN": 0.31, "RPBE": 0.27, "PBEsol": 0.26}, "initial-state_part_in_r²SCAN_eV": 0.36, "final-state_part_in_r²SCAN_eV": -0.05}], "in_r²SCAN": {"bader_charge_without_and_with_the_hole_e": [-1.05, -0.79], "correction_for_the_hole's_images_already_included_eV": 0.0}}, {"line": "Si 2p3/2", "atom": "Si6", "which_is": "surface Si bonded to 3 Co and 3 Si, and to Cl of the species", "atoms_like_it_with_itself": 2, "bond_lengths_ang": {"Co": [2.24, 2.24, 2.3], "Si": [2.57, 2.59, 2.6], "species Cl": [2.43]}, "height_over_the_clean_face's_outermost_heavy_atom_ang": 0.0, "binding_energy_eV": {"r²SCAN": 99.31, "RPBE": 99.39, "PBEsol": 99.5}, "shifts": [{"from": "the substrate's own line", "eV": {"r²SCAN": -0.08, "RPBE": -0.1, "PBEsol": -0.07}, "initial-state_part_in_r²SCAN_eV": 0.17, "final-state_part_in_r²SCAN_eV": -0.25}], "in_r²SCAN": {"bader_charge_without_and_with_the_hole_e": [0.74, -0.16], "range_of_the_like_atoms'_initial-state_shifts_from_this_one_eV": [0.0, 0.18], "correction_for_the_hole's_images_already_included_eV": 0.0}}, {"line": "Co 2p3/2", "atom": "Co7", "which_is": "surface Co bonded to 7 Si, and to Cl of the species", "atoms_like_it_with_itself": 1, "bond_lengths_ang": {"Si": "2.31 to 2.37", "species Cl": [2.37]}, "height_over_the_clean_face's_outermost_heavy_atom_ang": -0.5, "binding_energy_eV": {"r²SCAN": 778.23, "RPBE": 778.29, "PBEsol": 778.3}, "shifts": [{"from": "the substrate's own line", "eV": {"r²SCAN": -0.31, "RPBE": -0.32, "PBEsol": -0.29}, "initial-state_part_in_r²SCAN_eV": -0.14, "final-state_part_in_r²SCAN_eV": -0.17}], "in_r²SCAN": {"bader_charge_without_and_with_the_hole_e": [-0.78, -0.54], "correction_for_the_hole's_images_already_included_eV": 0.0}}], "agreement_of_the_functionals": {"shifts_whose_sign_they_agree_on": 6, "shifts_whose_sign_they_disagree_on": 0, "other_shifts_within_0.1_eV_of_zero_in_one_or_more": 1, "their_mean_span": "0.09 eV, or 5% of the shifts' mean size"}, "clean_face's_top_atoms'_binding_energies_in_r²SCAN_eV": ["Si bonded to 3 Co and 3 Si, 0.0 Å deep: 98.54", "Co bonded to 7 Si, 0.7 Å deep: 778.24", "Si bonded to 4 Co and 3 Si, 1.4 Å deep: 99.23", "Si bonded to 4 Co, 2.9 Å deep: 99.33"], "structure": {"about": "In Å, with z along the outward normal. The atoms with lines are numbered, and the rest of the species and the slab's nearest atoms follow.", "cell_ang": [[11.259, 0.0, 0.0], [-5.629, 9.75, 0.0], [0.0, 0.0, 21.0]], "atoms": ["B1 0.00 0.00 0.00", "Cl2 1.34 2.96 0.27", "Cl3 1.42 -0.91 0.86", "Cl4 -1.07 0.64 1.27", "Co5 0.19 0.09 -1.93", "Si6 2.13 -1.05 -1.47", "Co7 2.14 3.34 -1.93", "Si 0.16 2.24 -1.42", "Co 2.11 -3.18 -2.17", "Co 3.96 0.07 -2.10", "Si -1.69 -1.05 -1.41", "Si 4.09 2.20 -1.46", "Si 2.14 5.60 -1.44", "Si 3.99 4.40 -2.85", "Si 2.08 1.17 -2.82", "Si 0.25 4.40 -2.85", "Si -1.69 1.13 -2.89", "Si 0.23 -2.06 -2.87", "Si 2.12 3.33 -4.30", "Si 0.23 0.08 -4.34", "Si 4.02 -2.10 -2.88"]}, "run_times": ["the ground state of a slab in VASP, in PBEsol and then RPBE and then r²SCAN (85 atoms): 1,863 s on 16 vCPUs (AMD EPYC).", "a core hole of a slab in VASP, in PBEsol and then RPBE and then r²SCAN, 7 runs (85 atoms): 988 to 1,857 s each on 16 vCPUs (AMD EPYC, Intel Xeon)."]}